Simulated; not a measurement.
{"formula": "RbTiBr5", "space_group": "Imm2", "property": "band gap", "method": {"name": "HSE06, without phonons or spin–orbit coupling, but for the values that name the coupling", "program": "dft", "known_error": "We have no test on such crystals, and in our tests on other compounds of early transition metals HSE06 was usually wider than the measured gap, mostly an edge of absorption, by 0.4 to 1.0 eV."}, "notes": ["Coordinates of k are in the reciprocal axes of the conventional cell."], "structure": {"cell": {"a": 8.399, "b": 10.602, "c": 6.405}, "sites": [["Rb", "2a", 0, 0, 0], ["Ti", "2b", 0, 0.5, 0.0091], ["Br", "2b", 0, 0.5, 0.6405], ["Br", "4c", 0.2043, 0, 0.5166], ["Br", "4d", 0, 0.2984, 0.1847]], "relaxed_in": "r²SCAN+rVV10", "starting_structure": "a calculated one from the Alexandria database"}, "values": {"band_gap_eV": 2.92, "gap_type": "indirect", "valence_top_at": "Γ", "conduction_bottom_at": "zone-boundary point k = (0.5, 0.5, 0.5)", "least_direct_gap_eV": 2.99, "least_direct_gap_at": "Γ", "band_gap_with_spin_orbit_eV": 2.88}, "ground_state": {"method": "r²SCAN+rVV10", "program": "dft", "energy_above_hull_meV_per_atom": 120, "band_gap_eV": 1.99, "magnetic_order": "none"}, "notes_on_the_results": {"notes": ["The gap with spin–orbit coupling is HSE06's, less the 0.04 eV that the coupling takes from the gap in r²SCAN on this structure."]}, "run_times": {"this_property": ["HSE06 single point with band energies (7 atoms, 45 k-points, bands at 5 k-points): 28 s on 16 vCPUs (Intel Xeon).", "r²SCAN single point, 2 runs (7 atoms): 13 s (144 k-points) and 14 s (45 k-points) on 4 vCPUs (Intel Xeon).", "r²SCAN single point with band energies, 2 runs (7 atoms, 45 k-points): 18 s (bands at 18 k-points) and 20 s (bands at 55 k-points) on 4 vCPUs (Intel Xeon).", "r²SCAN+SOC single point with band energies (7 atoms, 45 k-points, with a search for the band edges over many further k-points): 20 s on 16 vCPUs (Intel Xeon).", "Together these used 17 vCPU-minutes.", "Of these, the runs added for a study of the band edges with spin–orbit coupling (methods run: r²SCAN, r²SCAN+SOC) used 9.7 vCPU-minutes.", "A calculation may also rest on runs that weren't added for it."]}}